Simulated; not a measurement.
{"material": "amorphous Ge₁₆Sn₁₂Se₇₂", "nominal_atomic_percent": {"Ge": 16.0, "Se": 72.0, "Sn": 12.0}, "how_its_cells_were_made": "A learned potential (a NEP) cooled 6 melts of about 100 atoms (starting temperature 1200 K) at 0.7 K/ps, under 0.3 GPa, and another, PET-MAD, annealed them. VASP, in r²SCAN+rVV10 without spin, then relaxed each glass's atoms and volume at 0 K. The melts were cooled under a load, which was chosen to bring six trial glasses near their measured densities. So fast a quench leaves more disorder than a real glass has, and the composition may really crystallise or unmix.", "cells": 6, "density": {"method": "The volume that VASP's r²SCAN+rVV10 gave after the learned potential's quench.", "known_error": "It was about 4% under the measured density in 32 chalcogenide glasses and films.", "g_per_cm3": 4.41}, "thermal_conductivity": {"method": "Calculated by the harmonic theory of Allen and Feldman, in r²SCAN+rVV10 without spin, by our plane-wave PAW DFT code. That relaxed each cell's atoms again at its volume, to 0.003 eV/Å, and found its force constants by perturbation theory, at 300 eV and Γ. They were interpolated to 4×4×4 wavevectors, with the long-ranged forces of the Born charges. Those forces are left out in cell 5, and the levels there are smeared by 0.05 eV. A mode's diffusivity sums its couplings to the others by the heat flux, and we gave that sum's delta function a Gaussian's standard deviation of 0.36 to 0.37 meV, which is four spacings of the lower half of the modes. The modes have Bose–Einstein statistics, and the structure is frozen at every temperature. Anharmonicity, the long free paths of sound waves, any electrons' heat and a film's interfaces are left out.", "known_error": "It usually reads low, and it failed its check on changes. For about 35 chalcogenide glasses and films at room temperature, it gave a median of about 0.75 of the measured value, and 0.6 to 1.15 for eight in ten. Most bulk selenides read about 0.7, as did Ge₂Sb₂Te₅, the best-measured film, while one laboratory's films and two Te-rich glasses mostly read high. It followed the changes among bulk Ge–Ga–Se glasses, but among like tellurides it did worse than assuming none. Other temperatures are unchecked, and many such glasses soften or crystallise below 600 K.", "numerical_tests": "In tests on about ten chalcogenide cells, another k-point moved the value at 300 K by up to 4%, and the recommended 500 eV by about 1% at most. Leaving out the Born charges' forces lowered it by 2 to 6%. VASP's force constants, with our own sum, gave 7% more in one cell. Twice the atoms moved GeSe₂'s by −1 ± 3%.", "cautions": ["Some of these results are doubtful; see the notes after them."], "at_300_k_w_per_m_k": 0.135, "its_standard_error_over_the_cells": 0.003, "by_cell_at_300_k_w_per_m_k": {"1": 0.122, "2": 0.143, "3": 0.136, "4": 0.143, "5": 0.132, "6": 0.135}, "thermal_diffusivity_at_300_k_mm2_per_s": 0.107, "by_temperature_w_per_m_k": {"100 K": 0.123, "150 K": 0.13, "200 K": 0.133, "250 K": 0.134, "300 K": 0.135, "400 K": 0.136, "500 K": 0.136, "600 K": 0.137}, "notes_on_the_results": {"cautions": ["In cell 6, some interpolated modes away from Γ are imaginary, and are left out.", "Cell 5: Its response to a field was very uneven, or off by over 10% by the program's estimate, so it was run again without the field."]}}, "minimum_thermal_conductivity": {"method": "Cahill and Pohl's formula, for comparison, with the speeds of sound from Voigt's averages of VASP's r²SCAN+rVV10 elastic constants. For those a learned potential proposed how the ions follow a strain.", "known_error": "It reads high. For about 35 chalcogenides, the value at 300 K was a median 1.3 times the measured one, and 1.1 to 2.1 for eight in ten. Such cells' Young's moduli average about 14% under the measured ones, so the speeds are probably a little low.", "longitudinal_and_transverse_speeds_km_per_s": [2.2, 1.19], "at_300_k_w_per_m_k": 0.25, "at_high_temperature_w_per_m_k": 0.26}, "thermodynamics": {"method": "Our harmonic sums over the same r²SCAN+rVV10 modes of our DFT code, at constant volume.", "known_error": "They weren't checked against measurements. They leave out anharmonicity, expansion, the glass transition and the configurational entropy.", "heat_capacity_j_per_g_k": {"100 K": 0.21, "150 K": 0.25, "200 K": 0.269, "250 K": 0.28, "300 K": 0.286, "400 K": 0.293, "500 K": 0.296, "600 K": 0.297}, "vibrational_entropy_at_300_k_j_per_k_and_mole_of_atoms": 41.8, "zero_point_energy_mev_per_atom": 26.5}, "vibrations": {"method": "Our sums over the same harmonic r²SCAN+rVV10 modes and Allen–Feldman diffusivities of our DFT code, with the cells pooled. A participation ratio is 1 where all atoms share a mode's energy equally.", "known_error": "They weren't checked against measurements. In four cells of various glasses, VASP's wavenumbers agreed within about 5 cm⁻¹ (root mean square). So small a cell describes the lowest band poorly, and overstates a localised mode's participation ratio.", "columns": ["per cent of the modes", "their mean diffusivity in mm²/s", "per cent of the conductivity at 300 K", "their mean participation ratio at Γ", "per cent of the infrared intensity at Γ, by the Born charges of cells 1, 2, 3, 4 and 6"], "by_wavenumber_per_cm": {"0 to 20": [2.8, 0.461, 12.8, 0.43, 0.1], "20 to 40": [9.1, 0.272, 24.4, 0.46, 0.7], "40 to 60": [11.2, 0.192, 21.1, 0.46, 1.8], "60 to 80": [11.6, 0.147, 16.6, 0.45, 3.0], "80 to 100": [10.3, 0.102, 10.1, 0.4, 3.5], "100 to 120": [7.8, 0.073, 5.5, 0.35, 2.9], "120 to 140": [4.4, 0.041, 1.7, 0.21, 1.7], "140 to 160": [1.5, 0.019, 0.3, 0.13, 2.1], "160 to 180": [2.6, 0.013, 0.3, 0.08, 3.0], "180 to 200": [5.7, 0.015, 0.8, 0.12, 4.3], "200 to 220": [5.0, 0.016, 0.7, 0.11, 11.2], "220 to 240": [5.9, 0.023, 1.2, 0.12, 18.2], "240 to 260": [6.2, 0.029, 1.5, 0.13, 18.3], "260 to 280": [7.7, 0.023, 1.5, 0.12, 12.7], "280 to 300": [4.9, 0.022, 0.9, 0.1, 10.2], "300 to 320": [3.3, 0.016, 0.4, 0.08, 6.2], "320 to 340": [0.1, 0.0, 0.0, 0.05, 0.0], "340 to 360": [0.1, 0.0, 0.0, 0.02, 0.1]}}, "dielectric_response": {"method": "Perturbation theory in r²SCAN+rVV10 by our DFT code, on one shifted k-point, with the ions' part from the harmonic modes at Γ. One soft mode can dominate that part in a cell, so these are medians over cells 1, 2, 3, 4 and 6.", "known_error": "These weren't checked against measurements, and defect levels in a quenched cell's gap can inflate them. In 99 chalcogenide cells the electronic constant was a median 6% above that of a method in VASP, and the static one 9%.", "electronic_dielectric_constant": 6.78, "static_dielectric_constant": 10.1, "mean_born_charges_e": {"Ge": 2.43, "Se": -1.0, "Sn": 2.81}}, "run_times": ["r²SCAN+rVV10 relaxation, perturbation theory with a field and Allen–Feldman sums in our DFT code, 6 runs (100 atoms): 1,000 to 1,195 s each on 16 vCPUs (AMD EPYC).", "r²SCAN+rVV10 relaxation, perturbation theory and Allen–Feldman sums in our DFT code (100 atoms): 1,063 s on 16 vCPUs (AMD EPYC)."]}